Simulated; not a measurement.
{"step": "CH3NC* → CH2NC* + H*", "face": "Ni(111)", "about": "Part of a network of reactions for the thermal atomic layer deposition of Ni on itself. The slab was cut from the crystal at rev-vdW-DF2's lattice (a = 3.497 Å), and is 6.1 Å thick, with its lowest 50% of atoms held. It's a magnet in rev-vdW-DF2, with up to 0.7 μB on an atom, and the learned potentials that proposed its structures take no spin. In rev-vdW-DF2's tests of this slab with Cl, CO and an adatom, a finer k-mesh than the energies' moved an energy of adsorption by up to 0.01 eV (0.8%), a wider cell (where the site was the same) by 0.007 eV (0.4%), and more held layers by 0.01 eV (0.6%), where the percentages are of those energies' mean size. r²SCAN+rVV10 makes the clean slab a stronger magnet than rev-vdW-DF2 does (0.81 μB an atom against 0.65), and can stand apart on it: counted from CH₄ and H₂, it puts a C atom 0.48 eV higher, against at most 0.13 on the pure metals without spin.", "method": "Plane-wave PAW DFT in our DFT code. rev-vdW-DF2 made the structures and vibrations, from starts that learned potentials proposed, and r²SCAN+rVV10, optB88-vdW and RPBE are single points on those structures. optB88-vdW is close kin to rev-vdW-DF2, so their agreement shows little, and RPBE has no dispersion, so it binds large fragments too weakly. A star marks what is adsorbed. Each fragment is alone in its cell on a clean face, where a film that grows is crowded and rough. Energies are electronic, with no zero-point energy unless they say so. The slab is Ni64, with its lowest 32 atoms held, in a cell of 0.85 nm² by 22.5 Å, with a dipole correction. Its k-mesh is 2×2 shifted for structures and 3×3 shifted for energies, which are extrapolated from a Gaussian smearing of 0.2 eV. Each energy had a search for lower electronic states. rev-vdW-DF2's also tested for a magnet, and the other methods have spin only where it found one. Wavenumbers are with the slab held still, so by the reduced mass the stretch of a bond to one of its atoms is too low, by up to about half where that atom is much the lighter. Reactants and products are each at their lowest found, and apart, from runs that aren't among those timed here. Atoms count as bonded within 1.22 times the sum of their covalent radii plus 0.1 Å, and hollows of different stacking aren't told apart.", "search": "The learned potential PET-MAD began 18 scans and 40 guesses with the bonds half made, and refined the lowest, which it also tried at 24 other places. Another learned potential climbed from 32 copies of the lowest tops. DFT tried 2 of the lowest paths, and a lower one may exist. Moves between sites and conformers are taken to be faster than the step. One calculator jumped between all these structures, which is the likely cause of any warning on its trajectory's energy.", "known_errors": ["Against 15 barriers of small molecules on Ru, Rh, Ir and NiAl, derived from measurements (three are those of functionals that match molecular beams, one of them RPBE), the mean absolute error was 0.41 eV (46% of the mean size) in rev-vdW-DF2, 0.50 (55%) in r²SCAN+rVV10, 0.35 (39%) in optB88-vdW and 0.16 (18%) in RPBE. On average rev-vdW-DF2 put the 7 from the gas 0.56 eV (77%) too low, the 5 splittings on the surface 0.29 eV (31%) too low and the 3 recombinations 0.28 eV (22%) too high. In rev-vdW-DF2, 29 differences between them of over 0.2 eV (0.87 on average) were 58% off, and 86% had the right sign. So rev-vdW-DF2 missed our pass mark (0.2 eV and 25%, with differences under 50% off and 85% right in sign). RPBE met it. Trends between faces are barely tested. No measured case had a halogen, a precursor or a large ligand, or was on Mo or a silicide.", "A random 162 steps were searched again on PET-MAD alone, about three times as hard and from another seed. In rev-vdW-DF2 its top was over 0.1 eV lower (about 14% of a typical barrier) in 24, and that much higher in 11. Only 10 of the lower ones were converged saddles that lead to the products, and those were at most 0.5 eV lower.", "As a test of the program alone, VASP made r²SCAN+rVV10 single points on the same structures for 1099 steps of smaller fragments without spin. Its barriers differed from our DFT code's by a mean 0.004 eV (0.6% of their mean size), and by at most 0.03."], "outcome": "The top is a saddle that was converged on DFT's forces, with a negative curvature along its mode. DFT relaxations from its two sides gave the structures before and after it. Those could stop at 0.05 eV/Å, so either may be a shelf and no true minimum.", "top_above_the_reactants_eV": {"rev-vdW-DF2": 1.15, "r²SCAN+rVV10": 1.07, "optB88-vdW": 1.26, "RPBE": 1.57, "range": "0.50 eV, 40% of their mean size (0.19 eV without RPBE)"}, "reaction_energy_eV": {"rev-vdW-DF2": 0.39, "r²SCAN+rVV10": 0.45, "optB88-vdW": 0.44, "RPBE": 0.52, "range": "0.13 eV, 29% of their mean size (0.06 eV without RPBE)", "signs": "agree"}, "rates": {"about": "By transition-state theory, at kT/h over the highest in free energy of the top and the two sides, with no tunnelling, diffusion or count of equivalent paths. Where two fragments meet, a constant is per site, and is to be multiplied by both coverages. The adsorbate's atoms vibrate harmonically on a rigid slab, with imaginary modes and those under 50 cm⁻¹ raised to that, which understates the entropy of what is loosely bound.", "°C": [200, 300, 400], "forward": {"rev-vdW-DF2_zero_point_change_to_the_top_eV": -0.15, "rev-vdW-DF2_prefactor_over_the_top_at_300_°C_per_s": "1.2e+11", "log10_rate_constant_per_s": {"rev-vdW-DF2": [0.5, 2.3, 3.6], "r²SCAN+rVV10": [1.3, 3.0, 4.2], "optB88-vdW": [-0.7, 1.3, 2.8], "RPBE": [-4.0, -1.4, 0.5], "range": [5.3, 4.4, 3.7], "range_without_RPBE": [2.0, 1.7, 1.4]}}, "backward": {"rev-vdW-DF2_zero_point_change_to_the_top_eV": -0.03, "rev-vdW-DF2_prefactor_over_the_top_at_300_°C_per_s": "9.3e+11", "log10_rate_constant_per_s": {"rev-vdW-DF2": [4.2, 5.6, 6.5], "r²SCAN+rVV10": [5.5, 6.7, 7.5], "optB88-vdW": [3.5, 5.0, 6.1], "RPBE": [1.1, 3.0, 4.4], "range": [4.4, 3.7, 3.1], "range_without_RPBE": [2.0, 1.7, 1.4]}}}, "in_rev-vdW-DF2": {"apart": {"CH3NC*": "C to 3 Ni", "CH2NC*": "C to 3 Ni", "H*": "H to 3 Ni"}, "along_the_path": {"before": {"eV_against_the_top_on_the_structures_mesh": -1.15, "parting_C3–H4_Å": 1.1, "bonded": "C to 3 Ni"}, "top": {"eV_against_the_top_on_the_structures_mesh": 0.0, "parting_C3–H4_Å": 1.58, "bonded": "C to 3 Ni; N to 1 Ni; C to 1 Ni; H to 1 Ni"}, "after": {"eV_against_the_top_on_the_structures_mesh": -0.52, "parting_C3–H4_Å": 2.51, "bonded": "C to 3 Ni; N to 1 Ni; C to 1 Ni; H to 3 Ni"}}, "at_the_top": {"bonds_to_the_slab_Å": {"C1–Ni(s)": [1.85, 1.87, 1.96], "N2–Ni(s)": [2.06], "C3–Ni(s)": [2.18], "H4–Ni(s)": [1.56]}, "own_bonds_Å": {"C1–N2": 1.29, "N2–C3": 1.42, "C3–H5": 1.1, "C3–H6": 1.09}, "bader_charge_e": -0.58, "bader_charges_e": {"C1": 0.23, "N2": -1.13, "C3": 0.26, "H4": -0.07, "H5": 0.07, "H6": 0.07}, "work_function_eV": {"clean": 5.33, "with_it": 4.87}, "d_band_centre_of_the_bonded_atoms_when_clean_eV": -1.46, "moment_of_the_cell_μB": {"clean": 41.45, "with_it": 39.9}, "largest_move_of_a_slab_atom_Å": 0.17, "wavenumbers_cm-1": "887i 162 197 257 300 314 427 440 509 762 973 1071 1120 1382 1435 1649 2963 3054", "structure_Å": "C1 0.00 0.00 1.22; N2 -0.63 -0.87 1.94; C3 -0.12 -2.16 2.25; H4 1.00 -2.69 1.28; H5 0.72 -2.12 2.95; H6 -0.90 -2.86 2.59; Ni(s) -1.42 -0.67 0.04; Ni(s) 1.25 -0.60 -0.03; Ni(s) -0.09 1.50 0.15; Ni(s) -0.09 -2.80 0.17"}}, "run_times": ["a search for a fragment's poses with the learned potential PET-MAD (70 atoms): 488 s on 16 vCPUs (Intel Xeon).", "a search for a step's saddles with the learned potential PET-MAD (70 atoms): 603 s on 16 vCPUs (Intel Xeon).", "rev-vdW-DF2 search for a saddle and its ends in our DFT code, with the learned potential PET-MAD choosing the steps, 2 runs (70 atoms): 864 to 1,955 s each on 16 vCPUs (AMD EPYC, Intel Xeon).", "rev-vdW-DF2 relaxation of a slab in our DFT code (64 atoms): 78 s on 16 vCPUs (AMD EPYC).", "rev-vdW-DF2 single point on a slab in our DFT code, with a search for lower electronic states, 3 runs (64 to 70 atoms): 145 to 188 s each on 16 vCPUs (AMD EPYC, Intel Xeon).", "r²SCAN+rVV10 single point on a slab in our DFT code, with a search for lower electronic states, 2 runs (64 to 70 atoms): 550 to 708 s each on 16 vCPUs (Intel Xeon).", "optB88-vdW single point on a slab in our DFT code, with a search for lower electronic states, 2 runs (64 to 70 atoms): 158 to 168 s each on 16 vCPUs (AMD EPYC).", "RPBE single point on a slab in our DFT code, with a search for lower electronic states, 2 runs (64 to 70 atoms): 158 to 316 s each on 16 vCPUs (AMD EPYC, Intel Xeon).", "searches for saddles and their ends with a learned potential, and not DFT (70 atoms): 20 s on one shared H100.", "rev-vdW-DF2 force constants of an adsorbate by finite differences in our DFT code (70 atoms): 1,263 s on 16 vCPUs (AMD EPYC)."]}